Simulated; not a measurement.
{"property": "adsorption energy", "adsorbate": "EtSH", "adsorbate_name": "ethanethiol", "adsorbate_formula": "C2H6S", "surface": "amorphous SiO₂ with 4.1 OH per nm²", "series": ["Adsorption of H2S and the thiols, RSH, on amorphous SiO₂ with 4.1 OH per nm², changing the group R", "Adsorption of ethyl compounds, EtX, on amorphous SiO₂ with 4.1 OH per nm², changing the head group X", "Adsorption of EtSH on hydroxylated amorphous oxides, changing the oxide", "Adsorption of EtSH on hydroxylated SiO₂, changing its form and face", "Adsorption of EtSH on the metals, nitrides and oxides that meet in selective deposition, changing the surface", "Adsorption of EtSH on amorphous SiO₂, changing how the surface is ended"], "definition": "The energy of the slab with one adsorbate, less those of the relaxed clean slab and the free adsorbate, so that a negative one means binding. It has no zero-point, thermal or spin–orbit term.", "method": "Plane-wave PAW DFT, with a dipole correction and Gaussian smearing of 0.01 eV, extrapolated to none. r²SCAN+rVV10 relaxed the slabs at a cutoff of 570 eV with the Γ point. rev-vdW-DF2, RPBE-D3, HSE06-D3 and ωB97M-V are self-consistent single points on those structures, at 510 eV (570 for ωB97M-V). D3 is the dftd3 library's, with zero damping for RPBE and Becke–Johnson damping for HSE06. The free adsorbate is in a box, at Γ, relaxed from a conformer that the learned potential OrbMol chose. The DFT code's cutoffs are the middle of a smooth edge, and its single points have its search for lower electronic states. The slab's runs have no spin, and that with the adsorbate was tested for a magnetic state.", "slab": "The slab was cut from a glass that the learned potential PET-MAD-S 1.6 quenched from the melt, and that r²SCAN+rVV10 relaxed to zero stress. Its lower part is held, and the cut bonds there are capped with H or OH. That potential chose which silanols to condense, and annealed the top, and r²SCAN+rVV10 then chose among several forms. Its cell has 60 O, 29 Si and 12 H, and one adsorbate on one side, which is 0.69 per nm².", "search": "The learned potential PET-MAD with D3 proposed poses from 80 starts and 48 further moves. DFT took a few steps in 10 trials, and went on to relax 5. The search was for the whole molecule, and didn't look for its reactions, whose products may lie much lower. Starts were put in contact, so a barrier may lie between the gas and a structure here.", "known_errors": "Against 14 measured energies of small molecules on hydroxylated silica, r²SCAN+rVV10 failed our check. It missed them by 0.51 eV on average (95% of their mean), mostly binding too strongly, and changes between like cases by 0.30 eV (326%). The other methods' errors in the energies were 83% in rev-vdW-DF2, 78% in RPBE-D3, 101% in HSE06-D3 and 93% in ωB97M-V. All but one of those cases set a powder against the best site of a small patch of glass, which has deep hollows and strained Si. They leave out additions across a Si–O bond, by a rule made after the first results. On quartz, the one crystal, r²SCAN+rVV10's error was 5%. In 76 adsorptions of molecules on silicon and, less often, its oxide and nitride, mostly weak ones, the mean differences from our values corrected to CCSD(T) were 8% (0.05 eV) for r²SCAN+rVV10, 10% for rev-vdW-DF2, 12% for ωB97M-V, 15% for RPBE-D3 and 17% for HSE06-D3. In 70 random cases, two searches that were at least as thorough as this one differed by over 0.05 eV in five (by up to 1.2 eV, or about 50%), and in a sixth only one of them found a minimum with the molecule whole. So a lower structure is missed in a few per cent or more. In 25 cases, 1.3 to 2 times the area moved the energy by 0.02 eV on average (1%), and 0.19 at most. In 27 cases on nine crystalline faces, a slab half as thick again moved it by 0.01 eV on average (1%) and 0.08 at most, but on rutile TiO₂(110) the thickness moved it by up to 0.3 eV (12%). ", "notes": ["This is one patch of 1.5 nm² of one glass, whose sites differ from each other and from other patches'. It has strained small rings, and hollows about 5 Å deep.", "The energies here count from a higher, metastable form."], "adsorption_energy_eV": {"r²SCAN+rVV10": -0.74, "rev-vdW-DF2": -0.71, "RPBE-D3": -0.74, "HSE06-D3": -0.82, "ωB97M-V": -0.72}, "agreement": "The 5 functionals agree on the sign. They span 0.11 eV, or 15% of r²SCAN+rVV10's value.", "log10_of_the_desorption_rate_per_s": {"about": "Only an estimate, which takes the binding energy for the barrier. Its prefactor of 1e16 per second is assumed, and could be off by two or three powers of ten. Each 0.1 eV of error in the energy is about another, and r²SCAN+rVV10 mostly binds too strongly, so the true rate is probably higher, and may lie outside the range. A reaction may come first.", "150 °C": {"r²SCAN+rVV10": 7, "range_over_the_functionals": [6, 8]}, "300 °C": {"r²SCAN+rVV10": 9, "range_over_the_functionals": [9, 10]}}, "in_r²SCAN+rVV10": {"geometry": {"about": "A bond here is a distance within 0.4 Å of the sum of two covalent radii, or 0.3 Å with H.", "binding": "No atom of it is within bonding distance of the surface. It accepts 1 hydrogen bond.", "hydrogen_bonds_ang": [{"surface O–H···S": 2.18}], "height_of_its_lowest_C_over_the_outermost_O_ang": -1.2, "largest_move_in_the_slab_but_for_H_ang": {"O": 0.19}, "shortest_distance_to_its_periodic_images_ang": 8.82}, "parts_of_the_energy_eV": {"straining_the_slab": 0.07, "straining_the_adsorbate": 0.01, "joining_the_two_in_those_shapes": -0.82}, "rVV10's_term_within_the_whole_eV": -0.28, "bader_charges_e": {"net_on_the_adsorbate's_atoms": 0.07, "at_its_closest_bonds_before_and_after": {"surface H (which had bonds to 1 O)": [0.62, 0.61], "adsorbate S (which had bonds to 1 C and 1 H)": [0.0, -0.03]}}, "dipole_of_the_free_adsorbate_debye": 1.72, "shift_of_the_vacuum_level_on_adsorption_eV": 0.14, "structure": {"about": "In Å, from the slab's nearest atom, with z along the outward normal.", "cell_ang": [[12.048, 0.0, 0.0], [-0.184, 12.041, 0.0], [0.0, 0.0, 32.0]], "adsorbate": ["C 3.78 -2.08 -1.14", "C 2.37 -2.04 -0.57", "S 2.07 -0.52 0.41", "H 3.93 -3.03 -1.67", "H 3.94 -1.27 -1.85", "H 4.53 -2.01 -0.35", "H 1.61 -2.11 -1.35", "H 2.20 -2.85 0.13", "H 2.54 0.36 -0.49"], "nearest_atoms_of_the_slab": ["H 0.00 0.00 0.00", "O 2.04 2.21 -2.40", "O 6.33 -4.24 -1.17", "O 1.75 -0.38 -3.47", "O 2.02 -3.03 -3.91", "O 3.02 -5.36 -2.85", "O 7.36 -2.18 0.06", "O -0.86 0.38 -0.29", "Si 1.36 -1.64 -4.46", "H 7.62 -1.24 -0.05", "O -0.72 -4.18 -0.33", "Si 7.46 -3.09 -1.24", "Si 1.24 1.18 -3.38", "H -0.99 -3.59 0.38", "O -1.23 -3.14 -2.72", "Si 2.08 -4.67 -3.98", "O 0.22 2.82 -0.71", "O 4.83 -6.31 -1.19", "O 7.19 -2.19 -2.60", "Si 6.22 -5.73 -1.74", "Si 1.24 3.51 -1.76", "Si -0.79 1.66 -1.29", "Si 3.63 -6.71 -2.17", "O -0.27 1.22 -2.79", "O -0.25 -1.67 -4.58", "O 6.12 -5.67 -3.39"]}}, "orbital_levels_from_the_vacuum_eV": {"about": "A thin slab's edges differ from a thick crystal's, and may be those of either face. An empty level within 1.2 eV of the vacuum is left out.", "r²SCAN+rVV10": {"clean_slab_over_the_whole_zone": {"highest_filled": -8.15, "lowest_empty": -1.94}, "free_adsorbate": {"highest_filled": -5.78}, "with_the_adsorbate_on_the_mesh": {"highest_filled": -6.84, "lowest_empty": -2.05, "shares_of_those_on_the_adsorbate": [0.86, 0.06]}}, "HSE06": {"clean_slab_over_the_whole_zone": {"highest_filled": -9.09, "lowest_empty": -1.75}, "free_adsorbate": {"highest_filled": -6.4}, "with_the_adsorbate_on_the_mesh": {"highest_filled": -7.41, "lowest_empty": -1.82, "shares_of_those_on_the_adsorbate": [0.86, 0.05]}}}, "runs_below": "They are those on the slab with its adsorbate, and any that ran out of memory. The references' had like inputs, and are left out with their warnings. The first steps were stopped after six on purpose, which the DFT code can call a failure.", "run_times": ["search for poses with the learned potential PET-MAD-S 1.6.0 and D3 (110 atoms): 1,442 s on 16 vCPUs (AMD EPYC).", "r²SCAN+rVV10 first steps from several poses in the DFT code, 3 runs (110 atoms): 118 to 281 s each on 8 vCPUs (AMD EPYC).", "r²SCAN+rVV10 relaxation, 5 runs (110 atoms): 80 to 264 s each on 8 vCPUs (AMD EPYC, Intel Xeon).", "r²SCAN+rVV10 single point, 2 runs (110 atoms): 107 to 126 s each on 8 vCPUs (AMD EPYC).", "rev-vdW-DF2 and RPBE single points (110 atoms): 27 s on 8 vCPUs (AMD EPYC).", "HSE06 single point (110 atoms): 24 s on one H200.", "ωB97M-V single point (110 atoms): 21 s on one H200."]}